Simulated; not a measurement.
{"formula": "Sr5Ga6O14", "space_group": "P2_1/c", "property": "point defect", "of": {"defect": "Sr on Ga's site", "site": ["Ga", "4e", 0.2688, 0.0862, 0.753]}, "method": {"name": "r²SCAN supercell at one k-point, searched from several starting structures in PBEsol, corrected for its size, and set against HSE06's band edges", "program": "VASP 6.6.1, with our DFT code for the band edges and the permittivity, and pydefect 0.10.1 for the correction", "known_error": "This sort of defect wasn't checked systematically, but donors' levels deeper than 0.1 eV were 0.4 eV from measured ones on average, and anion vacancies' 0.6 eV; formation energies were 0.5 eV off for Schottky and Frenkel pairs, nearly all in halides, and a like calculation of neutral oxygen vacancies was 0.8 eV off."}, "notes": ["Each charge's spin was chosen in PBEsol, at a k-point that splits degenerate levels, so a higher one may be the true one. Only the nearest neighbours are listed, so longer bonds may be left out.", "The remaining notes are on the crystal's structure and ground state.", "The measured crystal that matches it was made under high pressure, and may be only metastable at normal pressure.", "The gap in r²SCAN is typically 20 to 30% too narrow, by our tests."], "caution": "Some of these results are doubtful; see the notes after them.", "structure": {"cell": {"a": 8.156, "b": 8.191, "c": 10.894, "beta": 92.33}, "sites": [["Sr", "2a", 0, 0, 0], ["Sr", "4e", 0.1593, 0.09, 0.469], ["Sr", "4e", 0.4083, 0.7477, 0.0026], ["Ga", "4e", 0.1043, 0.7287, 0.7394], ["Ga", "4e", 0.2688, 0.0862, 0.753], ["Ga", "4e", 0.3867, 0.0598, 0.2122], ["O", "4e", 0.1015, 0.1816, 0.8377], ["O", "4e", 0.1058, 0.7208, 0.9056], ["O", "4e", 0.1633, 0.5774, 0.1618], ["O", "4e", 0.228, 0.5819, 0.6515], ["O", "4e", 0.3369, 0.2381, 0.6387], ["O", "4e", 0.4133, 0.0586, 0.3771], ["O", "4e", 0.4243, 0.0104, 0.8654]], "relaxed_in": "r²SCAN", "starting_structure": "a measured one from the Crystallography Open Database"}, "values": {"stable_charges": null, "transition_levels": null, "formation_energy_with_fermi_level_at_valence_band_top_eV": null, "formation_energy_with_fermi_level_in_mid_gap_eV": null}, "ground_state": {"method": "r²SCAN", "program": "our DFT code", "energy_above_hull_meV_per_atom": 4, "magnetic_order": "none"}, "notes_on_the_results": {"notes": ["Charges from +3 to −1 were calculated, in a supercell of 100 atoms whose images lie 11.6 Å apart. There, at one mean-value k-point, away from Γ, VASP relaxed 17 defect structures with PBEsol, and then, with r²SCAN, the best at each charge that the defect held. A relaxation stops, often at its first step in the second functional, once it is predicted to gain under 4 meV more in the first or 8 meV in the second, and that gain is counted. One that runs out of steps may have up to 50 meV left. The size correction (after Kumagai and Oba) uses a static permittivity of 8.2 to 12.2 by axis. Of three sites it is on the one that is lowest at a charge of −1, by 0.51 and 0.85 eV in PBEsol. Its other charges were started only there, and on another site its levels may differ.", "The band edges are HSE06's, by our DFT code, 4.8 eV apart. Aligned by the mean electrostatic potential, HSE06's valence-band top lies 0.77 eV below r²SCAN's, and its conduction-band bottom 0.31 eV above r²SCAN's, whose gap is 3.68 eV with the supercell's settings. Unless it is said below, a deep level stays put while those edges move, so its depth changes by that edge's shift.", "The defect's levels aren't settled, since at a charge of +3 and +1 a run didn't finish or didn't settle.", "The study goes on without counting those runs of the defect, so none of the numbers below is settled. As the Fermi level rises through the gap, the defect's charge goes from +3 to +2, then 0, then −1. (+3/+2) lies 0.30 eV above the valence-band top and 4.47 eV below the conduction-band bottom. (+2/0) isn't settled: it comes out 0.59 eV above the valence-band top and 4.18 eV below the conduction-band bottom, but would move towards the trapped hole's level by as much as that one is too deep, divided by its change of charge. The crossing (+2/−1) doesn't depend on that, and lies 0.94 eV above the valence-band top. (0/−1) lies 1.64 eV above the valence-band top and 3.13 eV below the conduction-band bottom: its hole traps itself on a single O (one with 1 Ga and 3 Sr neighbours). That comes from the closed shell's own orbital, counted from the band edge, which avoids the self-interaction that spreads such a carrier. This level moves with that edge, so HSE06's shift is no part of its depth. A missing state could only deepen the acceptor level.", "At a charge of −1, it has 6 O at 2.31 to 2.75 Å, where Ga had 4 O at 1.83 to 1.86 Å, and lies 0.3 Å off the site, and one O atom has moved 0.9 Å away from the defect's site. At a charge of +2, with one unpaired electron and 78% of the atoms' spin on two O, it has 6 O at 2.32 to 2.67 Å, where Ga had 4 O at 1.83 to 1.86 Å, and lies 1.1 Å off the site, and one O atom has moved 2.1 Å off its site. At a charge of +3, with two unpaired electrons and 71% of the atoms' spin on three O, it has 6 O at 2.33 to 2.64 Å, where Ga had 4 O at 1.83 to 1.86 Å, and lies 1.2 Å off the site, and one O atom has moved 2.2 Å off its site. At a charge of 0 the defect has the trapped hole. 72% of its orbital is on one O, with 9% on another O nearby. The first O's bond to Ga, of 1.83 Å, lengthens by 0.11 Å, and its 3 bonds to Sr, of 2.31 to 2.48 Å, lengthen by between 0.04 and 0.17 Å.", "Formation energy, not settled: 1.57 eV with the Fermi level in mid-gap (0.84 eV at the valence-band top and −0.82 eV at the conduction-band bottom), under the conditions of growth that favour the defect most, with chemical potentials, counted from the elements at 0 K, of −4.87 eV for Sr and −4.06 eV for Ga, in equilibrium with O₂ gas at 1000 K and 1 bar and solid Sr₂Ga₂O₅ from the Materials Project. Under the conditions that favour it least, it costs 1.34 eV more. Where the energy is below zero, the defect would form until it had moved the Fermi level. These energies put the crystal 4 meV per atom above its competing phases of other formulas, which is within the functional's error, so it is taken as level with them, which narrows the chemical potentials' range or fixes them.", "At a charge of 0 the defect can capture an electron from the conduction-band bottom, which frees 3.13 eV. Its luminescence isn't settled, since its levels aren't, so these numbers are only for information. The atoms then move, by 3.9 amu^½ Å in mass-weighted distance, and give 1.04 eV to phonons, so the emission peaks at 2.08 eV. Of that relaxation, 0.35 eV is the correction for the cell's size, mostly for the ions' polarisation beyond it. The motion and its forces are only those within the cell. By the forces that set off that motion, the phonons' mean energy is 52 meV, and so the Huang–Rhys factor is 20. That makes the band 0.55 eV wide at half its height in the cold, and 0.63 eV at 300 K. The two states' parabolas cross 1.0 eV up, which is the classical barrier to capture without light. Any error in HSE06's gap passes into these energies.", "At a charge of +3 and +1 at least one starting structure didn't settle, or rearranged the whole cell, and is left out. That near the valence-band top, and at so high a charge, (+3/+2) may not lie in the gap at all, given the error of the correction for the cell's size."]}, "run_times": {"this_property": ["Our DFT code, r²SCAN single point (50 atoms, 18 k-points): 12 s on 16 vCPUs (AMD EPYC).", "Our DFT code, HSE06 single point with band energies (50 atoms, 8 k-points, bands at 1 k-point): 2.8 min on 32 vCPUs (AMD EPYC).", "Our DFT code, r²SCAN single point with band energies (50 atoms, 36 k-points, bands at 4 k-points): 19 s on 16 vCPUs (AMD EPYC).", "Our DFT code, r²SCAN DFPT Γ-point phonons, permittivity and Born charges with their ground state (50 atoms, 18 k-points, further k-points of its own for the field's response): 5.1 min on 16 vCPUs (AMD EPYC).", "pydefect, finite-size charge corrections, 25 runs: 2 to 4 s each on 4 vCPUs, summing to 68 s.", "Its runs, timed or not, include those on the perfect crystal, and any on an element, but not those behind its hull of competing phases."]}}